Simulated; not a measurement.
{"formula": "BaHo2PdO5", "space_group": "P4/mbm", "property": "vacancy", "of": {"defect": "Ba vacancy", "charge": 0}, "method": {"name": "r²SCAN supercell, relaxed in a fixed cell", "program": "our DFT code", "known_error": "In 25 pure metals the vacancy's energy was 0.3 eV from the measured one on average and up to 1.1 eV off, and five vacancies other than O's in compounds with a gap were 0.2 to 1.1 eV too low; no alloy or metallic compound was checked, and of magnetic compounds only two oxides, whose O vacancies were 0.3 and 0.9 eV too high."}, "notes": ["It is in a supercell of 72 atoms that repeats every 10.9 Å.", "The 4f electrons of Ho are held in the core, so a vacancy's electrons or holes can't change their number here. If they do in the real crystal, the vacancy takes less energy.", "In the compound the chemical potential of Ba is at most its element's, and wherever it is lower, the vacancy costs less by as much.", "Only the neutral defect was calculated, though in a crystal with a gap a charged one may cost less.", "The remaining notes are on the crystal's structure and ground state.", "Ho is calculated as trivalent, with its 4f electrons held in the core, so their moment and levels are left out. Its PAW file is pslibrary's, regenerated with an added f projector that was set by agreement with VASP.", "The gap in r²SCAN is usually too narrow, but the 4f levels that are left out, above all Pr's and Tb's, can really lie inside a wide gap, and make the real one narrower still."], "caution": "Some of these results are doubtful; see the notes after them.", "structure": {"cell": {"a": 6.48, "c": 5.847}, "sites": [["Ba", "2a", 0, 0, 0], ["Ho", "4h", 0.1731, 0.6731, 0.5], ["Pd", "2d", 0, 0.5, 0], ["O", "2b", 0, 0, 0.5], ["O", "8k", 0.3592, 0.8592, 0.2603]], "relaxed_in": "r²SCAN", "starting_structure": "a measured one from the Crystallography Open Database"}, "values": {"formation_energy_with_its_atom_put_in_its_element_eV": 7.74, "the_same_with_no_atom_moved_eV": 8.57, "element_as": "bcc Ba (space group Im-3m)", "change_of_net_moment_without_4f_moments_muB": null}, "ground_state": {"method": "r²SCAN", "program": "our DFT code", "energy_above_hull_meV_per_atom": 3, "magnetic_order_without_4f_moments": "none"}, "notes_on_the_results": {"notes": ["Relaxing moves the nearest atoms: 10 O by 0.09 Å outwards on average; 4 Pd by 0.03 Å inwards.", "It has no moment. A state with 1.9 μB lies 0.03 eV lower in this cell. It was set aside, since it lies higher once each has its estimated correction for band filling. That estimate is rough for such a vacancy, so its moment is unsure. The crystal's gap in r²SCAN is 2.47 eV, and the vacancy leaves 2.0 holes in the valence band or near it. Electrons or holes crowd the band of so small a cell, and an estimate of that, 0.20 eV, has been taken off the energy. Even so, the vacancy's energy can lie 0.5 eV from a lone one's.", "Many real oxides, nitrides and halides trap a hole on one or two anions beside a cation's vacancy, and a functional without exact exchange tends to spread it. So such a vacancy's empty levels may lie much deeper in the gap, and nothing here shows that it is a shallow acceptor.", "A learned potential (PET-OMat) gave DFT its first guess, and found no other low minimum by pushing the atoms around this vacancy. Three further starting structures for DFT had a new bond between two of the vacancy's anions. Those gave no clearly lower form. Also relaxed: the same site from a starting structure with bonded anions, 1.29 eV higher (its largest move is O's 1.44 Å and its shortest new contact is O–O at 1.50 Å)."]}, "run_times": {"this_property": ["The learned potential PET-OMat, relaxations of a supercell with a vacancy (71 atoms, 1 defect position): 57 s on 16 vCPUs (AMD EPYC).", "Our DFT code, r²SCAN relaxation in a fixed cell, 8 runs (2×2×2 k-mesh): from 19 s (72 atoms, 4 steps) to 98 s (71 atoms, 10 steps) on 16 vCPUs (AMD EPYC), summing to 6.2 min.", "Our DFT code, r²SCAN single point, 9 runs (71 atoms): from 19 s to 46 s (both of those: 2×2×2 k-mesh, spin-polarised) on 16 vCPUs (AMD EPYC), summing to 5.2 min.", "Our DFT code, r²SCAN single point, 3 runs: from 10 s (18 atoms, 32 k-points) to 44 s (71 atoms, 2×2×2 k-mesh) on 4 vCPUs (AMD EPYC), summing to 68 s.", "Together these used 3.4 vCPU-hours.", "Its runs, timed or not, include those on the perfect crystal, but not any shared ones behind its element's energy."]}}